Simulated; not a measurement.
{"formula": "BaAgVS4", "space_group": "P2_1/m", "property": "band gap under pressure", "method": {"name": "r²SCAN+rVV10, from cells of slightly less and more volume with the shape and atoms relaxed, at 0 K", "program": "dft", "known_error": "In our tests of r²SCAN on nine mostly stiff crystals without moments, the gap's dE/d ln V was on average 1.0 eV from the measured one and its dE/dP 7 meV per GPa, though a soft crystal's error per GPa can be many times that."}, "notes": ["The remaining notes are on the crystal's structure and ground state.", "r²SCAN+rVV10 puts Cu's and Ag's filled d levels too high, so such a compound's gap is typically 0.6 to 1.1 eV too narrow, and can close."], "caution": "Some of these results are doubtful; see the notes after them.", "values": {"gap_slope_with_pressure_meV_per_GPa": null, "gap_slope_with_log_volume_eV": null, "least_direct_gap_slope_with_log_volume_eV": null, "hydrostatic_bulk_modulus_GPa": null}, "structure": {"cell": {"a": 5.778, "b": 6.878, "c": 8.759, "beta": 108.04}, "sites": [["Ag", "2e", 0.2259, 0.25, 0.3926], ["Ba", "2e", 0.2239, 0.25, 0.9088], ["V", "2e", 0.6829, 0.25, 0.3019], ["S", "2e", 0.8362, 0.25, 0.1017], ["S", "2e", 0.9286, 0.25, 0.5396], ["S", "4f", 0.4545, -0.0018, 0.2687]], "relaxed_in": "r²SCAN+rVV10", "starting_structure": "a calculated one from the Alexandria database"}, "ground_state": {"method": "r²SCAN+rVV10", "program": "dft", "energy_above_hull_meV_per_atom": 45, "band_gap_eV": 1.12, "magnetic_order": "none"}, "notes_on_the_results": {"notes": ["Under pressure the cell's shape doesn't follow smoothly, so the numbers that follow may be far off, and don't count as results. With 2% less and more volume (steps of 0.02 in ln V), and the shape and atoms relaxed, the pressure changes by −0.51 and −1.33 GPa, which is a bulk modulus of 20.5 GPa. Each 1% of volume changes a by 1.46%, b by 0.48% and c by −1.42%, and the angles too. The r²SCAN+rVV10 gap changes by −264 meV when squeezed and by −8 meV when stretched. Those make no single slope. The squeezed side alone gives a dE/d ln V of 13.19 eV and the stretched side −0.38, and neither counts as a result. The least direct gap changes by −555 meV when squeezed and by −11 meV when stretched. Those make no single slope. The squeezed side alone gives a dE/d ln V of 27.73 eV and the stretched side −0.53, and neither counts as a result.", "A small strain leads to a lower energy, so the structure may be unstable, and these results are for it with its symmetry kept."]}, "run_times": {"this_property": ["r²SCAN+rVV10 relaxation in a fixed cell, 9 runs (14 atoms, 144 k-points): from 11 s (3 steps) to 66 s (10 steps) on 16 vCPUs, summing to 6.1 min.", "r²SCAN+rVV10 single point with band energies, 3 runs (14 atoms, bands at 51 k-points): from 5 s to 14 s (both of those: 30 k-points) on 16 vCPUs, summing to 31 s.", "Together these used 1.8 vCPU-hours."]}}